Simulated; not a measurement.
{"formula": "TiIrSi", "space_group": "Pnma", "property": "relaxed structure and formation energy", "method": {"name": "r²SCAN", "program": "dft", "known_error": "On alloys and other crystals with few anions or none in our tests, it missed measured formation enthalpies by 0.05 eV per atom and volumes by 1.5% on average."}, "notes": ["A learned potential took the relaxation's first steps, and DFT finished it. No distortion of lower symmetry was looked for, except any that an order of spins or orbitals brings, so the crystal may be unstable against one.", "The values with spin–orbit coupling rest on a further run, with no atom moved. All the others leave it out.", "The hull is built from a list of measured and predicted phases of these elements, in the same method. Most of those were relaxed by a learned potential and then loosely by DFT, which in a few left the potential's cell as it was.", "In our tests the cohesive energies of 22 transition metals missed by 0.4 eV per atom on average, and a compound carries its elements' errors in proportion.", "The states at the Fermi level are averaged over about 0.1 eV.", "The formation energy is relative to ω-Ti (lower in r²SCAN than its usual form), fcc Ir and diamond Si.", "Our list of phases has no other structure of this formula, so none was compared."], "values": {"formation_energy_eV_per_atom": -1.068, "energy_above_hull_meV_per_atom": 0, "cohesive_energy_eV_per_atom": 6.56, "band_gap_eV": 0.0, "states_at_fermi_level_per_eV_per_atom": 0.75, "unenhanced_sommerfeld_coefficient_mJ_per_K2_per_mol_of_atoms": 1.77, "density_g_per_cm3": 10.27, "volume_Å3_per_atom": 14.46, "magnetic_order": "none", "formation_energy_with_spin_orbit_eV_per_atom": -1.062, "band_gap_with_spin_orbit_eV": 0.0, "states_at_fermi_level_with_spin_orbit_per_eV_per_atom": 0.75, "dimensions_of_bonding": 3, "is_polar": false, "nearest_neighbours_Å": {"Ir–Si": 2.38, "Ti–Si": 2.69}, "neighbours": {"Ti": "5 Si (1 at 2.69, 2 at 2.70 and 2 at 2.71 Å), 6 Ir at 2.87 to 2.91 Å and 4 Ti (2 at 3.24 and 2 at 3.29 Å)", "Ir": "4 Si (1 at 2.38, 2 at 2.39 and 1 at 2.44 Å), 6 Ti at 2.87 to 2.91 Å and 2 Ir at 2.88 Å [distorted cuboctahedron]", "Si": "4 Ir (1 at 2.38, 2 at 2.39 and 1 at 2.44 Å) and 5 Ti (1 at 2.69, 2 at 2.70 and 2 at 2.71 Å)"}, "shortest_distances_of_other_pairs_Å": {"Si–Si": 3.62}, "lowest_mixture_of_other_formulas": [{"formula": "Ti2IrSi2", "space_group": "P4/mbm", "share_of_atoms": 0.667, "formation_energy_eV_per_atom": -0.962, "structure_is_from": "Alexandria"}, {"formula": "Ti2Ir5Si", "space_group": "Pbam", "share_of_atoms": 0.267, "formation_energy_eV_per_atom": -0.914, "structure_is_from": "Alexandria"}, {"formula": "IrSi", "space_group": "Pnma", "share_of_atoms": 0.067, "formation_energy_eV_per_atom": -0.731, "structure_is_from": "the Materials Project"}], "energy_above_that_mixture_meV_per_atom": -134}, "structure": {"cell": {"a": 6.259, "b": 3.85, "c": 7.199}, "sites": [["Ti", "4c", 0.0229, 0.25, 0.18], ["Ir", "4c", 0.156, 0.25, 0.5621], ["Si", "4c", 0.2726, 0.25, 0.8764]], "relaxed_in": "r²SCAN", "before_relaxation": {"source": "a calculated one from the Materials Project", "space_group": "Pnma", "cell": {"a": 6.261, "b": 3.856, "c": 7.207}, "sites": [["Ti", "4c", 0.0231, 0.25, 0.18], ["Ir", "4c", 0.1564, 0.25, 0.5622], ["Si", "4c", 0.2726, 0.25, 0.8766]]}}, "notes_on_the_results": {"notes": ["The relaxed crystal is itself among the listed phases, one from the Materials Project, and the Materials Project or the COD lists a sample in its space group.", "No lower state came from starting with parallel or opposed spins."]}, "run_times": {"relaxation_and_ground_state": ["r²SCAN single point, 8 runs (12 atoms): from 7 s (200 k-points, light settings) to 3.2 min (200 k-points, spin-polarised, light settings) on 4 vCPUs (AMD EPYC), summing to 12 min.", "r²SCAN single point, 4 runs: from 5 s (12 atoms, 540 k-points) to 51 s (12 atoms, 200 k-points, spin-polarised, light settings) on 16 vCPUs (AMD EPYC), summing to 1.8 min.", "r²SCAN relaxation (12 atoms, 224 k-points, 7 steps): 18 s on 16 vCPUs (AMD EPYC).", "r²SCAN single point with band energies (12 atoms, 240 k-points, bands at 246 k-points): 17 s on 16 vCPUs (Intel Xeon).", "r²SCAN single point with density of states (12 atoms, 108 k-points, 864-point k-mesh for the density of states): 8 s on 16 vCPUs (Intel Xeon).", "r²SCAN+SOC single point with density of states (12 atoms, 108 k-points, 864-point k-mesh for the density of states): 2.3 min on 16 vCPUs (Intel Xeon).", "Together these used 2.1 vCPU-hours."]}}